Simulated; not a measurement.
{"formula": "Mg2ZnS3", "space_group": "Cc", "property": "band gap under pressure", "method": {"name": "r²SCAN, from cells of slightly less and more volume with the shape and atoms relaxed, at 0 K", "program": "dft", "known_error": "In our tests of r²SCAN on nine mostly stiff crystals without moments, the gap's dE/d ln V was on average 1.0 eV from the measured one and its dE/dP 7 meV per GPa, though a soft crystal's error per GPa can be many times that."}, "notes": ["The remaining notes are on the crystal's structure and ground state.", "The gap in r²SCAN is typically 20 to 30% too narrow, by our tests."], "structure": {"cell": {"a": 6.821, "b": 11.833, "c": 6.811, "beta": 109.32}, "sites": [["Mg", "4a", 0, 0.0836, 0], ["Mg", "4a", 0.001, 0.2529, 0.5003], ["Zn", "4a", 0.0017, 0.4187, 0.0016], ["S", "4a", 0.3662, 0.4156, 0.1202], ["S", "4a", 0.3795, 0.2439, 0.6211], ["S", "4a", 0.3816, 0.0777, 0.1346]], "relaxed_in": "r²SCAN", "starting_structure": "a calculated one from the Alexandria database"}, "values": {"gap_slope_with_pressure_meV_per_GPa": 76.2, "gap_slope_with_log_volume_eV": -4.99, "least_direct_gap_slope_with_log_volume_eV": -4.99, "hydrostatic_bulk_modulus_GPa": 65.4}, "ground_state": {"method": "r²SCAN", "program": "dft", "energy_above_hull_meV_per_atom": 31, "band_gap_eV": 3.6, "magnetic_order": "none"}, "notes_on_the_results": {"notes": ["With 2% less and more volume (steps of 0.02 in ln V), and the shape and atoms relaxed, the pressure changes by +1.36 and −1.25 GPa, which is a bulk modulus of 65.4 GPa. Each 1% of volume changes a by 0.33%, b by 0.33% and c by 0.33%, and the angles too.", "The r²SCAN gap changes by +100 meV when squeezed and by −99 meV when stretched, so dE/d ln V is −4.99 eV and dE/dP is 76.2 meV per GPa.", "The gap stays direct, so the least direct gap has nearly the same slope."]}, "run_times": {"this_property": ["r²SCAN relaxation in a fixed cell, 7 runs (12 atoms, 180 k-points): from 12 s (1 step) to 31 s (4 steps) on 16 vCPUs (AMD EPYC), summing to 2.6 min.", "r²SCAN single point with band energies, 3 runs (12 atoms, 36 k-points, bands at 44 k-points): 19 to 22 s each on 4 vCPUs (AMD EPYC), summing to 62 s.", "Together these used 46 vCPU-minutes."]}}